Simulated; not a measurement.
{"formula": "CsCu2IBrCl", "space_group": "P2_1/m", "property": "band gap", "method": {"name": "HSE06, without phonons or spin–orbit coupling, but for the values that name the coupling", "program": "dft", "known_error": "In our tests on 80 compounds of Cu or Ag, HSE06 missed the measured gap by 0.35 eV on average, and was usually too narrow."}, "notes": ["The change that spin–orbit coupling makes to the gap is from HSE06 made self-consistent with it."], "values": {"band_gap_eV": 3.43, "gap_type": "direct", "valence_top_at": "Γ", "conduction_bottom_at": "Γ", "least_direct_gap_eV": 3.43, "band_gap_with_spin_orbit_eV": 3.36, "least_direct_gap_with_spin_orbit_eV": 3.36}, "structure": {"cell": {"a": 7.544, "b": 5.697, "c": 8.375, "beta": 108.65}, "sites": [["Cs", "2e", 0.1379, 0.25, 0.3421], ["Cu", "4f", 0.3889, 0.5177, 0.8511], ["I", "2e", 0.692, 0.25, 0.9081], ["Br", "2e", 0.6368, 0.25, 0.403], ["Cl", "2e", 0.1363, 0.25, 0.761]], "relaxed_in": "r²SCAN+rVV10", "starting_structure": "a calculated one from the Open Quantum Materials Database"}, "ground_state": {"method": "r²SCAN+rVV10", "program": "dft", "energy_above_hull_meV_per_atom": 0, "band_gap_eV": 2.38, "band_gap_with_spin_orbit_eV": 2.34, "magnetic_order": "none"}, "run_times": {"this_property": ["HSE06 single point with band energies (12 atoms, 36 k-points, bands at 6 k-points): 30 s on 16 vCPUs (Intel Xeon).", "HSE06 single point (12 atoms, 12 k-points): 7 s on 16 vCPUs (AMD EPYC).", "HSE06+SOC single point (12 atoms, 12 k-points): 40 s on 16 vCPUs (AMD EPYC).", "Together these used 21 vCPU-minutes."]}}